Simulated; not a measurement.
{"property": "binding of a point defect to a dislocation", "host": "GaAs", "host_structure": "zinc-blende", "dislocation": "perfect 60° dislocation", "burgers_vector": "1/2⟨110⟩, 4.01 Å long", "line": "⟨110⟩", "glide_plane": "{111}", "core": "Ga core", "form": "glide set, with a 5/7 ring and a single period (rings as seen along the line)", "defect": "Mn in place of Ga", "series": ["Substitutes for Ga, and its vacancy, at the perfect 60° dislocation (Ga core) in GaAs, by defect", "Mn in place of Ga at the dislocations of GaAs, by dislocation"], "definition": "The defect's energy in the perfect crystal less that at its best place found at the core, each over the same cell without it, so that a positive value means attraction. The defect is defined by the atoms added and removed, and may take any shape. The main value has the Fermi level at the middle of each method's own gap, and on each side the charge that HSE06 makes stable there, among those found. The cores' own bands keep their filling.", "cell": "A periodic cell of 576 atoms, 16.0 Å long along the line, has two straight dislocations of opposite sign. Each lies 20 Å from the nearest other, and the cell was strained to cancel its mean stress, except along the line. They were begun undissociated, and the cell is too small for widely split partials. The two cores are chemically unlike, and can carry opposite charges, which shifts each one's electrostatic potential. One dislocation takes the defect.", "method": "Plane-wave PAW DFT in our DFT code, at 0 K, with no vibrations or spin–orbit coupling. Every run has a cutoff of 330 eV (the middle of its fade, and below the program's default for many elements), with our DFT code's larger frozen core for As, and Gaussian smearing of 0.01 eV. r²SCAN relaxed the structures, at its own lattice. The values in HSE06 and a dielectric-dependent r²SCAN hybrid (8.6% exact exchange, which is 1/ε∞ in r²SCAN) are single points on those. Each supercell's energy follows our DFT code's search for lower electronic states, magnetic ones included. The reference is a perfect supercell of 576 atoms with the same length along the line. Forces are under 0.02 eV/Å, at the k-point (¼, ¼, ¼). Charged cells have Kumagai and Oba's correction, with r²SCAN's static permittivity (a mean of 13.7), and the two cells are aligned by the potential at the atoms farthest from the cores. A charge counts only where our own test finds its carriers bound to the defect, and not spread through the cell or along a core. A carrier that only a hybrid's own relaxation would trap is missed.", "search": "At the core the learned potential PET-OMat made 56 relaxations, from unlike sites and from random leaps. At each charge of the main search another learned potential relaxed 36 starts. DFT relaxed 21 structures: the lowest of those and some sites picked for their strain or bonding, and at other charges its own lowest and some with a bond opened. The perfect crystal was searched likewise, with 6 in DFT.", "known_errors": "This kind of calculation missed its small check against measurements. In Si, r²SCAN binds neutral O 44% and neutral B 90% more strongly than measured, and neutral Au 53% more weakly, though measurements average over sites. A weaker check of sites, mostly against images of nitride alloys, passed with 9 of 10: in eight cases in GaN, AlN and diamond (four from one experiment) r²SCAN puts the solute on the observed side of the core, as its size alone would, and in GaN it picks the dislocation that gathers more Al, but not the one that gathers more Mg. Binding energies in other hosts, and the charge levels, are unchecked. In 15 repeats, a cell with 1.8 times the atoms changed r²SCAN's binding by 0.025 eV (3%) on average, and by up to 0.08 eV (20%) for a charged dopant in GaAs. In 5, a longer line changed it by 0.016 eV (1%) on average. In 29 random cases, two searches from different seeds, one twice as wide and neither with exchanges of atoms, gave main values within 0.05 eV in 25. For a vacancy and an interstitial in SiC they differed by 0.6 and 0.7 eV (19 and 66%). In 6 cases the energy at some charge differed by over 0.1 eV, so the other charges and the levels are less sure. On 67 bindings in 14 semiconductors, r²SCAN in VASP differed by 0.024 eV (2%) on average, and at most by 0.18 eV (43%), for Cu in InP. That leaves out five in which VASP ended in another spin state, and those in which it gave no value. In 58 tests of r²SCAN, PBEsol and RPBE on small cells, these settings gave forces within 0.5% of those at 600 eV with the default cores.", "doubts": ["A charged defect's binding here includes the electrostatic potential of a charged line, which depends on the distance to the other core, and in a real crystal on its screening."], "charge": {"at_the_core": -1, "in_the_perfect_crystal": -1}, "binding_energy_eV": {"r²SCAN": 0.57, "HSE06": 0.64, "dielectric-dependent r²SCAN hybrid": 0.62}, "agreement": "All find attraction. They span 0.07 eV, or 11% of their mean size.", "by_charge": {"+2": {"r²SCAN at the core": "leaves holes in a band", "r²SCAN in the perfect crystal": "leaves holes in a band"}, "+1": {"r²SCAN at the core": "not calculated", "r²SCAN in the perfect crystal": "4 As at 2.47–2.48 Å, 3.0 μB"}, "0": {"r²SCAN at the core": "4 As at 2.47–2.54 Å, 4.0 μB", "r²SCAN in the perfect crystal": "4 As at 2.48 Å, 4.0 μB", "binding_eV": {"r²SCAN": 0.58, "HSE06": 0.63}}, "−1": {"r²SCAN at the core": "4 As at 2.53–2.63 Å, 5.0 μB", "r²SCAN in the perfect crystal": "4 As at 2.49 Å, 5.0 μB", "binding_eV": {"r²SCAN": 0.57, "HSE06": 0.64}}, "−2": {"r²SCAN at the core": "3 As + 3 Ga at 2.48–2.93 Å, 4.0 μB, but not stable while the clean core is neutral, so the core itself may hold these carriers", "r²SCAN in the perfect crystal": "leaves electrons in a band"}}, "charge_levels": {"about": "Transitions between the charges that count, in eV above the perfect crystal's valence edge, so with no shallow, hydrogen-like ones. HSE06 has only the charges that r²SCAN makes stable in or near its gap, at the core or in the crystal. The core's are given only within the window in which the clean core stays neutral, as judged by the clean array's bands and by opening or forming a bond to trap two carriers, with like trials of one.", "r²SCAN": {"crystal's_gap": 0.96, "in_the_perfect_crystal": {"0/−1": 0.11}, "window": [0.16, 0.72], "at_the_core": "none found", "binding_eV_with_the_Fermi_level_at_the_window's_ends": [0.57, 0.57]}, "HSE06": {"crystal's_gap": 1.36, "in_the_perfect_crystal": {"0/−1": 0.09}, "window": [0.17, 1.08], "at_the_core": "none found", "binding_eV_with_the_Fermi_level_at_the_window's_ends": [0.64, 0.64]}}, "by_place": {"about": "r²SCAN's binding at each unlike place that it relaxed, with the charge 0 there and in the perfect crystal. It leaves out 3 where the defect didn't hold that charge or the other dislocation changed, which may be lower.", "columns": ["x from the core's middle (Å)", "y", "the clean site's volume (% over the crystal's)", "nearest atoms", "binding (eV)"], "rows": [[-3.2, 0.6, -1.1, "4 As at 2.47–2.54 Å", 0.58], [0.4, 0.7, 16.6, "3 As + 3 Ga at 2.51–2.91 Å", 0.53], [-1.6, 3.9, -6.4, "4 As at 2.42–2.47 Å", 0.41], [2.3, 0.8, -1.6, "3 As + 1 Ga at 2.42–2.50 Å", 0.12], [1.8, 4.0, -6.6, "4 As at 2.40–2.43 Å", 0.06]]}, "structures_in_r²SCAN": {"about": "Of the main states. Atoms are given in Å from the guest, with z along the line, and at the core y normal to {111}. The crystal's nearest neighbours are 2.45 Å apart. A Löwdin charge depends on its basis, and suits only a comparison of the two places.", "clean_core": {"period_ang": 4.01, "in_8.02_ang_of_line": {"rings_of_3_4_5_or_7_atoms": {"5": 2, "7": 6}, "atoms_without_their_four_usual_neighbours": {"Ga bonded to 2 As and 1 Ga": 2, "Ga bonded to 3 As and 1 Ga": 2}}, "shortest_and_longest_bonds_ang": {"Ga–As": [2.38, 2.65], "Ga–Ga": [2.42, 2.42]}, "least_and_greatest_bond_angle_deg": [93, 143]}, "at_the_core": {"ang_from_the_core's_middle": 3.5, "side": "away from the extra half-plane (stretched)", "clean_site's_Voronoi_volume_percent_over_the_crystal's": 10.3, "clean_site's_neighbours": {"As": 4}, "electron's_potential_energy_at_the_clean_site_over_the_far_atoms'_eV": -0.25, "nearest_atoms": "4 As at 2.53–2.63 Å", "ang_off_its_site": 0.14, "host_atoms_that_moved_over_0.3_bonds": 0, "Lowdin_charge_e": 1.08, "moment_added_to_the_cell_muB": 5.0, "guest's_Hirshfeld_moment_muB": 4.46, "charge_correction_eV": 0.05, "atoms": ["Mn 0.00 0.00 0.00", "As 1.28 -0.93 -1.98", "As 1.30 -0.90 1.99", "As 0.84 2.41 0.29", "As -2.50 -0.75 -0.35", "Ga -0.12 3.44 -1.66", "Ga 0.18 -0.05 -3.99", "Ga 0.20 -0.04 3.99", "Ga 1.14 -3.36 1.97", "Ga -2.47 -3.27 -0.24", "Ga 1.13 -3.38 -2.07", "Ga -3.82 -0.09 1.60", "Ga -0.11 3.47 2.28", "Ga 3.69 -0.16 -1.94", "Ga 3.71 -0.16 2.09"]}, "in_the_perfect_crystal": {"nearest_atoms": "4 As at 2.49 Å", "ang_off_its_site": 0.01, "host_atoms_that_moved_over_0.3_bonds": 0, "Lowdin_charge_e": 1.06, "moment_added_to_the_cell_muB": 5.0, "guest's_Hirshfeld_moment_muB": 4.35, "charge_correction_eV": 0.05, "atoms": ["Mn 0.00 0.00 0.00", "As 1.18 -0.83 2.03", "As 1.18 -0.83 -2.03", "As 0.01 2.49 0.00", "As -2.35 -0.84 0.00", "Ga 0.03 -0.02 -4.00", "Ga 0.03 -0.02 4.00", "Ga -1.14 3.29 -1.98", "Ga -3.48 -0.02 -1.98", "Ga -1.14 3.29 1.99", "Ga -3.48 -0.02 1.99", "Ga 2.30 3.29 0.00", "Ga -2.34 -3.26 0.00", "Ga 3.46 -0.02 2.03", "Ga 1.18 -3.26 2.03", "Ga 3.47 -0.02 -2.02", "Ga 1.18 -3.26 -2.02"]}}, "run_times": ["r²SCAN relaxation of the host alone in the dipole's cell, with a search for lower electronic states, in our DFT code (576 atoms): 45 s on one H200.", "a search of a defect's sites and shapes, with the learned potential PET-OMat, 2 runs (576 atoms): 163 to 240 s each on 16 vCPUs (AMD EPYC, Intel Xeon).", "r²SCAN relaxation of the defect in the dipole's cell, with a search for lower electronic states, in our DFT code, 21 runs (576 atoms): 90 to 174 s each on one H100.", "relaxations with a learned potential, and not DFT, 9 runs (576 atoms): 3 to 7 s each on one shared H100.", "r²SCAN relaxation of the host after the guest has left, in the dipole's cell, with a search for lower electronic states, in our DFT code (576 atoms): 60 s on one H100.", "HSE06 single point of the defect in the dipole's cell, with a search for lower electronic states, in our DFT code, 2 runs (576 atoms): 224 to 241 s each on one H100.", "HSE06 single point of the host alone in the dipole's cell, with a search for lower electronic states, in our DFT code (576 atoms): 92 s on one H200.", "r²SCAN relaxation of carriers that the clean core traps, in the dipole's cell, with a search for lower electronic states, in our DFT code, 5 runs (576 atoms): 67 to 129 s each on one H100.", "r²SCAN relaxation of carriers that the clean core traps, in the dipole's cell, with a search for lower electronic states, in our DFT code (576 atoms): 73 s on one H200.", "dielectric-dependent r²SCAN hybrid single point of the defect in the dipole's cell, with a search for lower electronic states, in our DFT code (576 atoms): 222 s on one H100.", "dielectric-dependent r²SCAN hybrid single point of the host alone in the dipole's cell, with a search for lower electronic states, in our DFT code (576 atoms): 111 s on one H200.", "r²SCAN relaxation of the host alone in the perfect supercell, with a search for lower electronic states, in our DFT code (576 atoms): 41 s on one H100.", "r²SCAN relaxation of the defect in the perfect supercell, with a search for lower electronic states, in our DFT code, 6 runs (576 atoms): 81 to 138 s each on one H100.", "HSE06 single point of the defect in the perfect supercell, with a search for lower electronic states, in our DFT code, 3 runs (576 atoms): 234 to 544 s each on one H100.", "HSE06 single point of the host alone in the perfect supercell, with a search for lower electronic states, in our DFT code (576 atoms): 87 s on one H200.", "dielectric-dependent r²SCAN hybrid single point of the defect in the perfect supercell, with a search for lower electronic states, in our DFT code (576 atoms): 237 s on one H100.", "dielectric-dependent r²SCAN hybrid single point of the host alone in the perfect supercell, with a search for lower electronic states, in our DFT code (576 atoms): 114 s on one H200."]}